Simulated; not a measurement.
{"formula": "BiThNSe2", "space_group": "P4/nmm", "property": "electric field gradients and quadrupole couplings", "method": {"name": "r²SCAN+rVV10", "program": "dft", "known_error": "In our tests on 74 crystals, 83 quadrupole couplings of various elements lay typically 10% from the measured ones, and within 25% four times in five, though small ones can be far off."}, "notes": ["The gradients are for atoms at rest. Vzz is the tensor's principal value of largest size. A coupling is the size of eQVzz/h, for the isotope's tabulated quadrupole moment Q (Stone, IAEA, INDC(NDS)-0833, 2021, and for Bi arXiv:2503.19488). A site's number counts its element's sites in the structure's order. The gradients are calculated with harder PAW data than usual, which can change the gradients at elements other than Bi by about a tenth.", "Spin–orbit coupling is left out, which can move the gradients at and beside Bi and Th. In our tests it moved some heavy elements' by next to nothing, and Bi's in Bi₂Se₃ by over half.", "The remaining notes are on the crystal's structure and ground state.", "Without spin–orbit coupling, the gap in r²SCAN+rVV10 of a compound of Pb, Bi or Po can be far wider than the real one, as it is in PbTe and Bi₂Te₃.", "With spin–orbit coupling a gap in r²SCAN+rVV10 is usually too narrow, so it needn't be nearer the real one than the gap without."], "structure": {"origin_choice": 2, "cell": {"a": 4.099, "c": 14.743}, "sites": [["Bi", "2c", 0.25, 0.25, 0.367], ["Th", "2c", 0.25, 0.25, 0.9218], ["N", "2a", 0.75, 0.25, 0], ["Se", "2c", 0.25, 0.25, 0.1879], ["Se", "2c", 0.25, 0.25, 0.6012]], "relaxed_in": "r²SCAN+rVV10", "starting_structure": "a calculated one from the Alexandria database"}, "values": {"sites": {"Bi": {"Vzz_1e21_V_per_m2": -44.2, "asymmetry": 0.0, "Vzz_axis": "along c (towards a neighbouring Se)", "isotope": "209Bi", "quadrupole_coupling_size_MHz": 451, "highest_NQR_line_MHz": 75.1}, "Th": {"Vzz_1e21_V_per_m2": 37.0, "asymmetry": 0.0, "isotope": "229Th", "quadrupole_coupling_size_MHz": 2786, "highest_NQR_line_MHz": 836}, "N": {"Vzz_1e21_V_per_m2": 0.83, "asymmetry": 0.0, "isotope": "14N", "quadrupole_coupling_size_MHz": 0.41, "highest_NQR_line_MHz": 0.308}, "Se1": {"Vzz_1e21_V_per_m2": 26.1, "asymmetry": 0.0}, "Se2": {"Vzz_1e21_V_per_m2": -24.2, "asymmetry": 0.0}}}, "ground_state": {"method": "r²SCAN+rVV10", "program": "dft", "energy_above_hull_meV_per_atom": 13, "magnetic_order": "none"}, "notes_on_the_results": {"notes": ["By Löwdin's projections, Bi's p orbital along the axis of Vzz holds 0.84 electrons, and the two across it 0.75 each on average. These counts move charge from anions to cations, so they compare only between sites with like neighbours, and to about 0.03 electron. In our tests an imbalance of under 0.2 electron followed the gradient poorly.", "The remaining notes are on the crystal's structure and ground state.", "Spin–orbit coupling takes the ground state's density of states at the Fermi level from 0.00 to 0.03 per eV per atom."]}, "run_times": {"this_property": ["r²SCAN+rVV10 single point with electric field gradients (10 atoms, 243 k-points, 800 eV cutoff): 68 s on 4 vCPUs (Intel Xeon).", "r²SCAN+rVV10 single point (10 atoms, 243 k-points): 30 s on 4 vCPUs (Intel Xeon).", "Together these used 6.5 vCPU-minutes."]}}